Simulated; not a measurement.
{"formula": "Tl2YNpO8", "space_group": "Cmmm", "property": "Mössbauer parameters", "of": {"nucleus": "237Np"}, "method": {"name": "r²SCAN", "program": "dft", "known_error": "In our tests its isomer shifts missed 6 measured ones by 6 mm/s on average, of a range of 92."}, "notes": ["The parameters are for atoms at rest. They are calculated with harder PAW data than usual. Velocities are for the γ ray of 59.54 keV. The coupling is eQVzz, for the ground level's tabulated quadrupole moment Q of +3886 mb (Stone, IAEA, INDC(NDS)-0833, 2021).", "The isomer shift is against NpAl₂, from the density at the nucleus by a straight line that is fitted to the measured shifts of 6 sites. So few sites, of which only one is in a metal, make the known error itself unsure. The one of Np(VI) was missed by 16 mm/s when it was left out of the fit. We haven't compared this nucleus's calculated couplings with measured ones.", "Spin–orbit coupling is left out, which can move the gradients at and beside Tl and Np. In our tests it moved some heavy elements' by next to nothing, and Bi's in Bi₂Se₃ by over half.", "The remaining notes are on the crystal's structure and ground state.", "Where empty 5f levels set the gap, that in r²SCAN can be far narrower than a hybrid functional's, and we haven't tested it against measurement.", "With spin–orbit coupling a gap in r²SCAN is usually too narrow, so it needn't be nearer the real one than the gap without."], "structure": {"cell": {"a": 7.13, "b": 7.404, "c": 6.796}, "sites": [["Tl", "4k", 0, 0, 0.2468], ["Y", "2b", 0.5, 0, 0], ["Np", "2c", 0.5, 0, 0.5], ["O", "4g", 0.1948, 0, 0], ["O", "4h", 0.2024, 0, 0.5], ["O", "8n", 0, 0.3263, 0.2809]], "relaxed_in": "r²SCAN", "starting_structure": "a calculated one from the Alexandria database"}, "values": {"sites": {"Np": {"isomer_shift_mm_per_s": -80, "quadrupole_coupling_mm_per_s": null}}}, "ground_state": {"method": "r²SCAN", "program": "dft", "energy_above_hull_meV_per_atom": 76, "magnetic_order": "none"}, "notes_on_the_results": {"notes": ["At Np the calculation gives a quadrupole coupling eQVzz of −70.78 mm/s, from Vzz = −36.2 along a (towards a neighbouring O) and η = 0.62, with Vzz in 10²¹ V/m².", "No quadrupole coupling is given as a value, since the f shell may be partly filled, and this calculation can't be relied on for which of its orbitals are filled."]}, "run_times": {"this_property": ["r²SCAN single point with electric field gradients (12 atoms, 216 k-points, 800 eV cutoff): 56 s on 4 vCPUs (Intel Xeon)."]}}